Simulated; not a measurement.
{"formula": "Ag3BiCd2O6", "space_group": "C2/m", "property": "vacancy", "of": {"defect": "Ag vacancy", "site": ["Ag", "4g", 0, 0.3494, 0], "charge": 0}, "method": {"name": "r²SCAN supercell, relaxed in a fixed cell", "program": "dft", "known_error": "In 25 pure metals the vacancy's energy was 0.3 eV from the measured one on average and up to 1.1 eV off; no alloy or metallic compound was checked, and of magnetic compounds only two oxides, whose O vacancies were 0.3 and 0.9 eV too high."}, "notes": ["It is in a supercell of 48 atoms that repeats every 9.5 Å.", "In the compound the chemical potential of Ag is at most its element's, and wherever it is lower, the vacancy costs less by as much.", "An element's sites are numbered in the order in which the structure lists them.", "The values leave out spin–orbit coupling.", "The remaining notes are on the crystal's structure and ground state.", "r²SCAN puts Cu's and Ag's filled d levels too high, so such a compound's gap is typically 0.8 to 1.5 eV too narrow, and can close."], "values": {"formation_energy_with_its_atom_put_in_its_element_eV": 1.55, "the_same_with_no_atom_moved_eV": 1.81, "element_as": "fcc Ag (space group Fm-3m)", "change_of_net_moment_muB": 0.0}, "structure": {"cell": {"a": 5.834, "b": 10.142, "c": 6.689, "beta": 107.87}, "sites": [["Ag", "2a", 0, 0, 0], ["Ag", "4g", 0, 0.3494, 0], ["Bi", "2d", 0, 0.5, 0.5], ["Cd", "4h", 0, 0.1669, 0.5], ["O", "4i", 0.1289, 0, 0.3252], ["O", "8j", 0.0926, 0.3454, 0.325]], "relaxed_in": "r²SCAN", "starting_structure": "a guess, made by putting other elements into another crystal's structure, and relaxing or resizing it with learned potentials"}, "ground_state": {"method": "r²SCAN", "program": "dft", "energy_above_hull_meV_per_atom": 0, "magnetic_order": "none"}, "notes_on_the_results": {"notes": ["Of the sites that DFT relaxed, the cheapest is Ag2.", "Relaxing moves the nearest atoms: 2 O by 0.01 Å outwards.", "A learned potential (PET-OMat) gave DFT its first guesses. It also pushed the atoms around this vacancy to look for other minima, and the lowest that it reached in that way led DFT to a higher form. Also relaxed: Ag1 from its first guess, 0.02 eV higher (its largest move is Ag's 0.08 Å); Ag2 from a pushed guess, 0.10 eV higher (its largest move is Ag's 1.53 Å and its shortest new contact is Ag–O at 2.35 Å); Ag1 from a pushed guess, 0.45 eV higher (its largest move is Ag's 1.65 Å and its shortest new contact is Ag–O at 2.53 Å). Part of that comparison is only on the relaxation's coarser k-points."]}, "run_times": {"this_property": ["The learned potential PET-OMat, relaxations of a supercell with a vacancy (47 atoms, 2 defect positions): 30 s on 16 vCPUs (AMD EPYC).", "r²SCAN relaxation in a fixed cell, 6 runs (24 k-points): from 19 s (47 atoms, 4 steps) to 74 s (47 atoms, spin-polarised, 5 steps) on 16 vCPUs (AMD EPYC), summing to 4.3 min.", "r²SCAN single point, 14 runs: from 15 s (47 atoms, 24 k-points) to 3.7 min (47 atoms, 180 k-points, spin-polarised) on 16 vCPUs (AMD EPYC), summing to 14 min.", "r²SCAN single point (12 atoms, 96 k-points): 13 s on 4 vCPUs (AMD EPYC).", "Together these used 5.1 vCPU-hours.", "Its runs, timed or not, include those on the perfect crystal, but not any shared ones behind its element's energy."]}}